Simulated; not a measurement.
{"formula": "KLiCoO3", "space_group": "Cmcm", "property": "refractive index and optical absorption", "method": {"name": "r²SCAN+U by independent particles, moved to HSE06's gap, without excitons, local fields, phonons or spin–orbit coupling", "program": "dft", "known_error": "We have no test on magnets, and in our tests on 54 other crystals with direct gaps over 1.2 eV, it missed the refractive index measured below the gap by 3% on average."}, "notes": ["The onsets share the error of HSE06's gap. In our tests on 44 magnetic insulators of 3d metals, HSE06 missed the measured gap, mostly an edge of absorption, by 0.7 eV on average, and was usually too wide.", "Coordinates of k are in the reciprocal axes of the conventional cell.", "The remaining notes are on the crystal's structure and ground state.", "In our tests on oxides, the gap in r²SCAN with a U missed measured ones by 0.5 eV on average, and was about as often too wide as too narrow.", "r²SCAN+U can choose the wrong magnetic order, or give one to a crystal that really has none."], "caution": "Some of these results are doubtful; see the notes after them.", "structure": {"cell": {"a": 5.369, "b": 9.958, "c": 5.286}, "sites": [["K", "4c", 0, 0.2344, 0.25], ["Li", "4c", 0, 0.9254, 0.25], ["Co", "4c", 0, 0.5525, 0.25], ["O", "4c", 0, 0.7294, 0.25], ["O", "8e", 0.2715, 0, 0]], "relaxed_in": "r²SCAN+U (U = 2.3 eV on Co)", "starting_structure": "a calculated one from the Alexandria database"}, "values": {"refractive_index_at_long_wavelengths": 2.19, "electronic_permittivity": 4.78, "refractive_index_at_589_nm": 2.53, "refractive_index_at_589_nm_by_polarisation": {"along a": 2.61, "along b": 2.27, "along c": 2.7}, "birefringence_at_long_wavelengths": 0.23, "birefringence_at_589_nm": 0.434, "abbe_number": null, "onset_of_direct_absorption_at_1_per_μm_eV": 2.19, "onset_above_band_gap_eV": 0.26, "onset_of_direct_absorption_at_10_per_μm_eV": 2.79, "direct_absorption_at_589_nm_per_μm": 0.64, "efficiency_of_an_ideal_solar_cell_0.5_μm_thick_by_direct_absorption_percent": 18.9}, "ground_state": {"method": "r²SCAN+U", "program": "dft", "energy_above_hull_meV_per_atom": 66, "magnetic_order": "antiferromagnetic"}, "notes_on_the_results": {"notes": ["Every transition is moved up by 1.29 eV, which makes the least direct gap 1.93 eV, as in HSE06. That is also its band gap.", "The transition across r²SCAN+U's least direct gap, at the zone-boundary point k = (0.5, 0.5, 0.5), is forbidden or nearly so: its Kane energy 2|p|²/m is under 0.01 eV. No transition at that point up to 3.0 eV higher has a mean Kane energy of 1 eV.", "Some polarisation reaches 1 per μm at 2.01 eV, and at 2.86 eV all of them do, a spread of 0.85 eV. By axis, it is first reached at 2.01 eV along a, 2.86 eV along b and 2.49 eV along c.", "Up to 9 eV, the mean ε₂, smoothed by 0.1 eV, has peaks of 5.7 at 2.9 eV, 6.0 at 4.3 eV and 4.8 at 6.9 eV.", "Light of 589 nm lies above the direct gap, so the index there is the real part of a complex one, which we haven't tested and which can change fast with the wavelength. The mean index rises by 0.1845 from 656 to 486 nm, for an Abbe number of 8.3, which doesn't count, since the crystal absorbs at or near those wavelengths.", "Sunlight (AM1.5G) offers 16.3 mA/cm² above the band gap of 1.93 eV, of which a film 500 nm thick on a mirror, with no reflection at its front, absorbs 12.7. With only the radiative loss of a perfect absorber with that gap, a film's efficiency would be 18.9%. That is as uncertain as the absorption near the edge.", "The shift exceeds the gap that it corrects, so the strength of the absorption near the edge is uncertain. Where that absorption is strong, the index is uncertain too, even at long wavelengths. In a magnet one shift for all transitions is crude, and those within an ion's own shell, which colour many such crystals, are missing."]}, "run_times": {"this_property": ["HSE06 single point with band energies (12 atoms, 60 k-points, bands at 4 k-points, spin-polarised): 54 s on 16 vCPUs (Intel Xeon).", "r²SCAN+U single point with independent-particle optics (12 atoms, 256 k-points, 90 bands, k·p interpolation between the k-points, spin-polarised): 93 s on 4 vCPUs (AMD EPYC).", "r²SCAN+U single point with independent-particle optics (12 atoms, 256 k-points, 1 k-point for the optics, 26 empty bands, spin-polarised): 67 s on 4 vCPUs (AMD EPYC).", "Together these used 25 vCPU-minutes."]}}